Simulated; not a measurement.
{"material": "amorphous Al₅₃Y₄₇ oxide", "family": "amorphous high-κ oxides", "design": {"base": "Al", "second": "Y", "second_percent": 47, "third": null, "third_percent": 0, "fourth": null, "fourth_percent": 0, "nitrogen": 0}, "nominal_atomic_percent": {"Al": 21.2, "O": 60.0, "Y": 18.8}, "method": "One cell of this glass, which learned potentials quenched from the melt and DFT then relaxed. One cell's values scatter about the glass's. Springs kept the hot anions from pairing. So fast a quench leaves more disorder than a real glass has, and the composition may really crystallise or unmix. VASP then calculated the cells in r²SCAN+rVV10 at one k-point, without spin. A cell counts as relaxed if no force is over 0.15 eV/Å. A learned potential proposes how the ions follow a strain or a field, and directions in which it slides are pinned. That can leave one cell's modulus a fifth too high. The moduli are Voigt's averages, an upper bound. Neighbours are counted within 1.32 times the cation's usual distance to its three nearest anions, and their means are over the cations. The mean bond length averages each kind of bond's median. The formation energy is from the elements' crystals and molecules, whose runs had their own cutoff and k-meshes, with no correction. The electrons' responses are plain r²SCAN's. The spectrum is of independent electrons on a finer mesh, with the empty bands raised by HSE06's shift. Tauc's line is fitted where α is 30,000 to 200,000 per cm, and no gap is given where it ends well below the cells' lowest transitions. The index is at 633 nm, from ε∞ in a finite field, with that spectrum's dispersion.", "check_against_measurements": {"summary": "Against measurements on dense films and bulk glasses of oxides and oxynitrides, this method's mean error, and its root-mean-square error in a change, were: density 1% low and 5% (45 cases); Young's modulus 18% low and 21% (29 cases); index 1% high and 3% (34 cases); dielectric constant κ 3% low and 37% (76 cases); Tauc gap 13% low and 23% (31 cases, and 1 with no value). Over amorphous materials of all sorts, they were 1% high and 2% for 50 bond lengths, and 1% high and 13% for 53 coordination numbers. No formation energy or thermal conductivity was compared.", "properties": {"density": {"bar": "met", "least_change_taken_as_resolved": "12%"}, "Young's modulus": {"bar": "missed, with an error in a change of 21% (23% among films), against a bar of 11% and 64% for predicting no change", "least_change_taken_as_resolved": "26%"}, "refractive index": {"bar": "missed, with an error in a change of 4.1% among films, against a bar of 3.5% and 19% for predicting no change", "least_change_taken_as_resolved": "7%"}, "dielectric constant κ": {"bar": "missed, with an error in a change of 37% (45% among films), against a bar of 15% and 90% for predicting no change", "least_change_taken_as_resolved": "57%"}, "Tauc gap": {"bar": "missed, with an error in a change of 23%, against a bar of 9% and 39% for predicting no change", "least_change_taken_as_resolved": "26%"}, "mean bond length": {"bar": "missed, with an error in a change of 2.7% among films, against a bar of 2% and 22% for predicting no change", "least_change_taken_as_resolved": "4%"}, "mean coordination number": {"bar": "missed, with an error in a change of 13% (15% among films), against a bar of 10% and 69% for predicting no change", "least_change_taken_as_resolved": "17%"}}}, "atoms_in_the_cell": {"Al": 21, "O": 60, "Y": 19}, "density_g_per_cm3": 4.175, "youngs_modulus_gpa": 133.243, "mean_coordination": 5.225, "mean_bond_length_angstrom": 2.079, "formation_energy_ev_per_atom": -3.554, "bulk_modulus_gpa": 96.36, "shear_modulus_gpa": 52.477, "failures": [], "structure_from_the_learned_potential": {"cubic_cell_side_angstrom": 10.876, "positions_angstrom": {"Al": [[6.518, 4.872, 9.324], [2.023, 5.82, 7.322], [3.514, 8.946, 0.3], [5.181, 0.434, 9.359], [10.44, 7.502, 8.298], [10.6, 6.373, 5.267], [7.889, 9.793, 0.758], [0.506, 3.752, 5.187], [6.59, 8.598, 6.258], [9.702, 2.266, 7.416], [2.838, 7.928, 5.522], [5.052, 5.841, 6.806], [8.564, 7.471, 2.679], [2.171, 10.602, 2.529], [1.508, 7.944, 3.451], [3.222, 5.705, 9.948], [1.571, 2.278, 1.024], [8.587, 5.952, 10.573], [8.737, 10.862, 5.458], [8.917, 5.11, 7.572], [4.466, 2.891, 0.465]], "O": [[9.078, 4.195, 10.84], [9.271, 7.094, 4.235], [3.524, 7.408, 9.632], [10.398, 10.689, 4.889], [8.15, 9.45, 6.317], [4.167, 4.653, 0.163], [1.722, 5.854, 0.071], [8.368, 1.333, 6.616], [1.317, 2.272, 10.129], [2.856, 9.452, 6.367], [9.609, 1.3, 8.895], [4.229, 1.797, 10.012], [9.226, 0.015, 0.287], [1.712, 9.139, 10.664], [2.437, 4.675, 8.612], [0.997, 6.596, 2.523], [7.897, 4.258, 6.457], [8.084, 0.345, 3.92], [4.988, 0.95, 7.652], [1.07, 7.603, 5.129], [0.094, 2.34, 6.174], [1.008, 0.75, 1.584], [6.848, 7.108, 2.967], [4.309, 9.823, 9.8], [6.769, 5.809, 10.838], [7.94, 5.827, 8.805], [7.365, 4.236, 3.147], [1.705, 3.616, 3.945], [7.701, 8.625, 10.344], [0.998, 5.163, 6.119], [9.169, 6.367, 1.402], [10.161, 6.565, 9.814], [6.582, 10.442, 1.757], [4.757, 7.784, 0.961], [0.906, 9.31, 2.593], [9.717, 6.57, 6.9], [3.245, 8.038, 3.827], [8.989, 8.987, 1.975], [10.012, 3.883, 8.136], [10.024, 4.708, 4.498], [1.268, 7.249, 7.987], [10.278, 9.194, 8.709], [0.588, 3.694, 1.343], [6.774, 3.21, 8.978], [1.684, 0.284, 8.212], [4.994, 4.214, 6.196], [5.603, 9.358, 5.013], [3.444, 6.599, 6.529], [3.158, 2.646, 1.623], [3.568, 10.001, 1.718], [6.862, 0.424, 9.773], [6.098, 2.85, 1.064], [6.302, 6.837, 6.064], [8.857, 2.079, 1.944], [5.527, 1.822, 4.721], [4.22, 4.905, 3.203], [6.219, 8.911, 7.942], [2.646, 0.31, 4.108], [2.907, 1.975, 6.219], [5.192, 5.725, 8.567]], "Y": [[0.274, 0.151, 9.991], [0.334, 7.587, 0.702], [6.836, 1.695, 2.871], [2.342, 4.91, 2.135], [3.782, 3.245, 4.582], [2.839, 2.206, 8.36], [5.858, 5.323, 1.886], [2.514, 9.039, 8.505], [6.458, 2.606, 6.834], [4.394, 0.145, 5.647], [8.072, 2.099, 10.574], [9.475, 4.129, 2.27], [5.782, 7.743, 9.74], [7.661, 5.607, 4.779], [0.306, 4.328, 10.017], [9.886, 0.05, 2.658], [1.288, 0.42, 5.889], [8.172, 10.021, 8.546], [5.286, 8.888, 2.803]]}}, "structure_relaxed_by_dft": {"cubic_cell_side_angstrom": 10.855, "positions_angstrom": {"Al": [[6.492, 4.856, 9.312], [2.016, 5.809, 7.306], [3.505, 8.887, 0.29], [5.17, 0.43, 9.356], [10.42, 7.494, 8.274], [10.578, 6.363, 5.258], [7.88, 9.774, 0.738], [0.494, 3.739, 5.18], [6.587, 8.571, 6.242], [9.671, 2.265, 7.407], [2.84, 7.911, 5.506], [5.036, 5.824, 6.794], [8.547, 7.465, 2.674], [2.177, 10.581, 2.512], [1.484, 7.931, 3.452], [3.22, 5.698, 9.934], [1.579, 2.284, 1.022], [8.562, 5.95, 10.546], [8.724, 10.829, 5.44], [8.898, 5.093, 7.557], [4.466, 2.889, 0.468]], "O": [[9.059, 4.195, 10.821], [9.254, 7.078, 4.224], [3.517, 7.409, 9.641], [10.385, 10.681, 4.874], [8.15, 9.412, 6.298], [4.17, 4.644, 0.158], [1.724, 5.857, 0.082], [8.345, 1.299, 6.622], [1.324, 2.282, 10.11], [2.86, 9.432, 6.355], [9.588, 1.302, 8.886], [4.213, 1.785, 10.006], [9.214, 0.021, 0.286], [1.697, 9.116, 10.651], [2.433, 4.675, 8.6], [0.955, 6.587, 2.529], [7.898, 4.219, 6.44], [8.063, 0.344, 3.91], [4.978, 0.947, 7.648], [1.066, 7.592, 5.132], [0.086, 2.33, 6.169], [1.02, 0.75, 1.568], [6.834, 7.11, 2.969], [4.309, 9.794, 9.789], [6.754, 5.795, 10.818], [7.911, 5.81, 8.78], [7.34, 4.231, 3.133], [1.684, 3.592, 3.929], [7.715, 8.589, 10.312], [0.995, 5.151, 6.102], [9.141, 6.361, 1.395], [10.136, 6.557, 9.786], [6.58, 10.416, 1.745], [4.753, 7.731, 0.979], [0.905, 9.305, 2.594], [9.697, 6.553, 6.889], [3.226, 8.02, 3.809], [8.991, 8.968, 1.954], [9.999, 3.876, 8.128], [9.992, 4.695, 4.496], [1.267, 7.235, 7.975], [10.264, 9.186, 8.683], [0.587, 3.693, 1.338], [6.759, 3.197, 8.955], [1.69, 0.285, 8.197], [4.981, 4.197, 6.182], [5.6, 9.33, 4.998], [3.438, 6.584, 6.517], [3.165, 2.652, 1.637], [3.565, 9.966, 1.696], [6.852, 0.404, 9.774], [6.102, 2.841, 1.051], [6.294, 6.813, 6.059], [8.85, 2.081, 1.946], [5.522, 1.814, 4.717], [4.205, 4.909, 3.207], [6.196, 8.91, 7.915], [2.662, 0.313, 4.09], [2.904, 1.972, 6.205], [5.165, 5.716, 8.556]], "Y": [[0.282, 0.161, 9.979], [0.302, 7.591, 0.701], [6.823, 1.708, 2.871], [2.323, 4.922, 2.141], [3.766, 3.223, 4.553], [2.836, 2.212, 8.343], [5.83, 5.354, 1.885], [2.504, 9.028, 8.491], [6.433, 2.589, 6.813], [4.393, 0.135, 5.647], [8.055, 2.099, 10.565], [9.457, 4.134, 2.26], [5.783, 7.74, 9.709], [7.645, 5.585, 4.769], [0.307, 4.333, 10.003], [9.867, 0.061, 2.641], [1.295, 0.411, 5.879], [8.17, 10.025, 8.513], [5.282, 8.88, 2.797]]}}, "run_times": ["melt and quench on the learned potential PET-MAD-S 1.6 (with VASP's single points, to correct its pressure), 6 runs (100 atoms): 2,817 to 8,930 s each on 4 vCPUs (AMD EPYC, Intel Xeon).", "r²SCAN+rVV10 relaxation in VASP, 6 runs (100 atoms): 352 to 1,334 s each on 16 vCPUs (AMD EPYC, Intel Xeon).", "r²SCAN response to a field in VASP, 4 runs (100 atoms): 1,122 to 1,888 s each on 16 vCPUs (AMD EPYC, Intel Xeon).", "r²SCAN+rVV10 force constants in VASP, 4 runs (100 atoms): 449 to 742 s each on 16 vCPUs (AMD EPYC).", "r²SCAN+rVV10 elastic constants in VASP, 6 runs (100 atoms): 726 to 1,577 s each on 16 vCPUs (AMD EPYC, Intel Xeon).", "HSE06 levels in VASP, 4 runs (100 atoms): 194 to 300 s each on 16 vCPUs (AMD EPYC, Intel Xeon).", "r²SCAN optical spectrum in VASP, 4 runs (100 atoms): 427 to 1,645 s each on 16 vCPUs (AMD EPYC, Intel Xeon)."]}